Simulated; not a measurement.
{"step": "AlI3* → AlI2* + I*", "covered_by": "I*, 9 in the cell, or 6.4 a nm²", "face": "Al₃Ti(110)", "about": "Part of a network of reactions for the thermal atomic layer deposition of Al3Ti on itself. The slab was cut from the crystal at rev-vdW-DF2's lattice (a = 3.833, c = 8.610 Å), and is 8.1 Å thick, with its lowest 57% of atoms held and Al outermost. In rev-vdW-DF2 it had the lowest surface energy of 23 endings of 9 low-index faces that aren't polar, each in its smallest cell, at chemical potentials midway between those of the film's equilibria with its two neighbouring solids. In rev-vdW-DF2's tests of this slab with Cl, CO and an adatom, a finer k-mesh than the energies' moved an energy of adsorption by up to 0.03 eV (1.9%), a wider cell (where the site was the same) by 0.007 eV (0.5%), and more held layers by 0.07 eV (4.5%), where the percentages are of those energies' mean size.", "method": "Plane-wave PAW DFT in our DFT code. rev-vdW-DF2 made the structures and vibrations, from starts that learned potentials proposed, and r²SCAN+rVV10, optB88-vdW and RPBE are single points on those structures. optB88-vdW is close kin to rev-vdW-DF2, so their agreement shows little. RPBE has no dispersion, so it binds large fragments too weakly, to the slab and to each other. A star marks what is adsorbed. Energies are electronic, with no zero-point energy unless they say so. PET-MAD ran with D3 dispersion. The slab is Al66Ti18, with its lowest 48 atoms held, in a cell of 1.40 nm² by 25 Å, with a dipole correction. Its k-mesh is 2×2 shifted for structures and 3×3 shifted for energies, which are extrapolated from a Gaussian smearing of 0.2 eV. Each energy had a search for lower electronic states. rev-vdW-DF2's also tested for a magnet, and the other methods have spin only where it found one. In a bond or a structure the slab's atoms are marked (s) and the layer's (l), and z is from the slab's highest atom under the layer alone. Atoms count as bonded within 1.22 times the sum of their covalent radii plus 0.1 Å, and hollows of different stacking aren't told apart. Wavenumbers are with the slab held still, so by the reduced mass the stretch of a bond to one of its atoms is too low, by up to about half where that atom is much the lighter. The layer is held still too, so the stretch of a heavy atom's bond to one of its light atoms can be several times too low. The layer's copies are spectators, and whatever the equation names is added to them. Every structure has that same count, which stay whole on the slab but are arranged anew, and its energy is taken against the layer alone, as its own search arranged it, which needn't be the lowest way. What is added can squeeze the spectators into the rest of a small cell, which can cost more than on a wide face at this coverage. Only a metal atom that is added, bare or in a complex, may bond to spectators, and not if one of its ligands is their like. Any other bond to one counts as another species, and so as another step. Whether such a layer would form, or last at a process's temperature, isn't tested here. Each reactant and product is at its lowest found, in a cell of its own with the whole layer. But AlI3* was sought by landing the free molecule, so a lower form may lie behind a barrier. A path may pass through such a form, and the values still count from the given one.", "the_layer_alone_in_rev-vdW-DF2": {"copies_by_their_bonds": {"I to 1 Al": 3, "I to 1 Al and 1 Ti": 2, "I to 2 Al and 1 Ti": 2, "I to 2 Al": 2}}, "search": "The learned potential PET-MAD began 36 scans and 80 guesses with the bonds half made, tried tops in 96 further arrangements of the spectators, and refined the lowest. DFT tried 1 of its lowest paths, and a lower one may exist. Moves between sites, of the spectators too, are taken to be faster than the step.", "known_errors": ["Against 15 barriers of small molecules on Ru, Rh, Ir and NiAl, derived from measurements (three are those of functionals that match molecular beams, one of them RPBE), the mean absolute error was 0.41 eV (46% of the mean size) in rev-vdW-DF2, 0.50 (55%) in r²SCAN+rVV10, 0.35 (39%) in optB88-vdW and 0.16 (18%) in RPBE. On average rev-vdW-DF2 put the 7 from the gas 0.56 eV (77%) too low, the 5 splittings on the surface 0.29 eV (31%) too low and the 3 recombinations 0.28 eV (22%) too high. In rev-vdW-DF2, 29 differences between them of over 0.2 eV (0.87 on average) were 58% off, and 86% had the right sign. So rev-vdW-DF2 missed our pass mark (0.2 eV and 25%, with differences under 50% off and 85% right in sign). RPBE met it. Trends between faces are barely tested. No measured case had a halogen, a precursor or a large ligand, or was on Mo or a silicide.", "In all 26 whole reactions that were checked against tabulated enthalpies (of metal halides, carbonyls and RuO₄), all four methods put the way from the gaseous precursor to the film too far uphill, by a mean 1.6 to 1.9 eV a molecule (47% to 57% of the mean size). Their spread doesn't show this error, and how it's shared among the steps is unknown.", "That check is of clean faces. Among spectators only two values were checked, water's binding among O on Ru and CO's barrier to burning among O on Rh (with 0.44 of a layer, against the measured 0.5), and the mean absolute error was 0.18 eV (20% of the mean size) in rev-vdW-DF2, 0.33 (37%) in r²SCAN+rVV10, 0.18 (21%) in optB88-vdW and 0.27 (30%) in RPBE. These are too few for a pass.", "A lower arrangement may exist. A fragment that is no step's reactant has seldom had such a start.", "Of 161 random states and tops on covered faces, a search twice as long from another seed found one lower by over 0.1 eV for 29 (18%), by 1.12 eV at most, and only a higher one for 25. It found one for 1 of the 2 that had none.", "In 14 random cases with no spin in the narrower cells, VASP's r²SCAN+rVV10 gave the saddles' heights over their two ends within 0.008 eV of this program's on average (1.0% of their mean size), and 0.04 eV at worst."], "outcome": "On the lowest proposed path DFT couldn't converge this step's saddle, so the barrier is only an estimate, which may be too high or too low. The top is no stationary point: DFT relaxed it with its reacting coordinates held where PET-MAD's path was highest, and with springs on any other bond within the adsorbate that was about to part. ", "top_above_the_reactants_eV": {"clean": {"rev-vdW-DF2": 0.01, "r²SCAN+rVV10": 0.0, "optB88-vdW": 0.0, "RPBE": 0.0}}, "top_above_the_free_molecule_eV": {"clean": {"rev-vdW-DF2": -2.43, "r²SCAN+rVV10": -2.47, "optB88-vdW": -2.37, "RPBE": -1.35}}, "in_rev-vdW-DF2": {"apart": {"AlI3*": "Al to 4 Al and 1 Ti; I to 1 Al (×2)"}, "at_the_top": {"bonds_to_the_slab_Å": {"Al1–Al(s)": [2.65, 2.65, 3.13], "Al1–Ti(s)": [2.86], "I2–Al(s)": [2.73], "I3–Al(s)": [2.59]}, "own_bonds_Å": {"Al1–I2": 2.72, "Al1–I4": 2.55}, "bader_charge_e": "not given, as its basins were doubtful", "work_function_eV": {"the_layer_alone": 5.03, "with_it": 5.09}, "wavenumbers_cm-1": "43 45 52 57 67 81 85 97 120 192 245 329", "to_the_nearest_spectators_Å": ["Al1–I(l) 3.46", "I2–I(l) 3.61", "I2–I(l) 3.79"]}}, "notes": ["In rev-vdW-DF2, r²SCAN+rVV10, optB88-vdW, RPBE the reactant lies above the free molecule at this structure, so barriers and rates from that state mean little there."], "doubts": ["Some of these results are doubtful; see the notes after them."], "notes_on_the_results": {"doubts": ["In rev-vdW-DF2 3 of 5 starts of AlI3* didn't stay as they were. The lowest of those bonded to a spectator, or changed or pushed off one, 1.39 eV below the given state, which may be short-lived.", "On PET-MAD 8 of 56 starts of AlI3* broke up, so it may split where it reaches the slab, as most of those starts put it in a ready hole in the layer. Its state is only the lowest that stayed whole.", "In rev-vdW-DF2 1 of 4 starts of AlI3* on the clean face didn't stay as they were. The lowest of those became AlI2* + I*, 0.07 eV below the given state, which may be short-lived.", "On PET-MAD 12 of 112 starts of AlI3* on the clean face broke up, so it may split as it lands. Its state is only the lowest that stayed whole.", "The top, with the layer, moves an atom of the slab by about 1.69 Å, so it doesn't simply lie on the face as that was cut."]}, "run_times": ["a search for a fragment's layers with the learned potential PET-MAD (102 atoms): 2,331 s on 16 vCPUs (AMD EPYC).", "anneals by molecular dynamics, and relaxations with a learned potential, and not DFT (93 atoms): 126 s on one shared H100.", "relaxations with a learned potential, and not DFT (93 atoms): 3 s on one shared H100.", "rev-vdW-DF2 relaxation of a slab in our DFT code, 5 runs (93 atoms): 80 to 204 s each on 16 vCPUs (AMD EPYC, Intel Xeon).", "rev-vdW-DF2 single point on a slab in our DFT code, with a search for lower electronic states, 3 runs (93 to 97 atoms): 19 to 516 s each on 16 vCPUs (AMD EPYC, Intel Xeon).", "a search for a fragment's poses with the learned potential PET-MAD (88 atoms): 531 s on 16 vCPUs (AMD EPYC).", "a search for a step's saddles with the learned potential PET-MAD, 2 runs (88 to 97 atoms): 859 to 3,512 s each on 16 vCPUs (AMD EPYC, Intel Xeon).", "a search for a fragment's poses among spectators with the learned potential PET-MAD (97 atoms): 400 s on 16 vCPUs (AMD EPYC).", "rev-vdW-DF2 search for a saddle and its ends in our DFT code, with the learned potential PET-MAD choosing the steps (97 atoms): 897 s on 16 vCPUs (Intel Xeon).", "r²SCAN+rVV10 single point on a slab in our DFT code, with a search for lower electronic states, 2 runs (93 to 97 atoms): 163 to 183 s each on 16 vCPUs (AMD EPYC, Intel Xeon).", "optB88-vdW single point on a slab in our DFT code, with a search for lower electronic states, 2 runs (93 to 97 atoms): 54 to 63 s each on 16 vCPUs (AMD EPYC, Intel Xeon).", "RPBE single point on a slab in our DFT code, with a search for lower electronic states, 2 runs (93 to 97 atoms): 47 to 51 s each on 16 vCPUs (AMD EPYC, Intel Xeon).", "rev-vdW-DF2 force constants of an adsorbate by finite differences in our DFT code (97 atoms): 544 s on 16 vCPUs (Intel Xeon)."]}